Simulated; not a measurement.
{"formula": "Li2Se", "space_group": "Fm-3m", "property": "infrared spectrum", "method": {"name": "r²SCAN, from the harmonic vibrations at Γ and the Born charges", "program": "dft", "known_error": "In our tests of r²SCAN on 200 measured infrared and Raman lines of 41 crystals, half of the frequencies were within 1.6% and nine in ten within 7%, soft ones worst, but no intensity was compared with a measurement."}, "notes": ["By symmetry, the optical modes are T2g, seen in Raman spectra alone; and T1u, seen in infrared spectra alone.", "The lines are at their harmonic, transverse frequencies. Stability away from Γ wasn't calculated. Intensities are areas, averaged over directions and for a mole of the formula as it's written. A relative one has the largest as 100, and is null where symmetry forbids the line. Only the main shares of the kinetic energy are given.", "The remaining notes are on the crystal's structure and ground state.", "The gap in r²SCAN is typically 20 to 30% too narrow, by our tests."], "caution": "The crystal's structure or ground state is in some doubt; see the notes after the results.", "structure": {"cell": {"a": 5.985}, "sites": [["Li", "8c", 0.25, 0.25, 0.25], ["Se", "4a", 0, 0, 0]], "relaxed_in": "r²SCAN", "starting_structure": "a measured one from the Crystallography Open Database"}, "values": {"infrared_active_lines": 1, "strongest_line_cm-1": 283, "its_intensity_km_per_mol": 909, "total_intensity_km_per_mol": 909, "highest_polar_longitudinal_frequency_cm-1": 389, "lines": [{"frequency_cm-1": 283, "symmetry": "T1u", "relative_intensity": 100, "raman_active": false, "kinetic_energy": "Li 85%"}, {"frequency_cm-1": 350, "symmetry": "T2g", "relative_intensity": null, "raman_active": true, "kinetic_energy": "Li 100%"}]}, "ground_state": {"method": "r²SCAN", "program": "dft", "energy_above_hull_meV_per_atom": 0, "magnetic_order": "none"}, "notes_on_the_results": {"notes": ["The Born charges, as means over directions and each element's atoms, are 0.96 for Li and −1.91 for Se. A flat surface's strongest phonon polariton, at which the permittivity is −1, lies at 370 cm⁻¹.", "The remaining notes are on the crystal's structure and ground state.", "Learned potentials relaxed some other structures of this formula and put them higher, and DFT didn't calculate them, so one may still be lower."]}, "run_times": {"this_property": ["r²SCAN DFPT Γ-point phonons, permittivity and Born charges with their ground state (3 atoms, 6×6×6 k-mesh, further k-points of its own for the field's response): 11 s on 4 vCPUs (AMD EPYC)."]}}